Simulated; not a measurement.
{"material": "amorphous SiO₂/largely crystalline HfO₂ with an oxide layer of 75% Ta and 25% Lu", "family": "dipole layers between amorphous silica and largely crystalline hafnia", "design": {"dopant": "Lu", "codopant": "Ta", "share": 75}, "added_cations_1e14_per_cm2": {"Lu": 1.81, "Ta": 5.44}, "method": "Learned potentials made this structure. NEP89 quenched the two films, and PET-MAD relaxed them, and then, with every mass set to 25 u, melted the middle of the stack at 5000 K, held it at 3200 K for 4.5 ps, cooled it to 1400 K in 9 ps and then to 100 K, and relaxed it. r²SCAN at 500 eV (PAW, Γ point, dipole correction) then relaxed it for up to 12 steps, towards 0.12 eV/Å. Atoms tagged 0 stayed where the potentials put them, and those tagged 2 moved as one body. The undoped stacks' and crystalline oxides' values were calculated beforehand in the DFT code, with the same PAW files. A threshold shift is the vacuum step of a blank, which is the same stack with a layer of HfO₂, less this stack's.", "check_against_measurements": "This method missed its check: for six elements, differences between mean shifts were 0.32 V off, where 0.25 was allowed and predicting no change gives 0.44. That supports a large change's direction, and not its size. The other quantities are unchecked. No measured shift was compared for Lu.", "limits": "There is no silicon channel, gate metal or fixed charge, and the layer was put at the interface by hand. The potentials have no explicit long-range electrostatics. PET-MAD's energies favour large dipoles more than r²SCAN's do, so it probably exaggerates differences between layers. The slab's free faces can set its gap. The melt's height is fixed by an assumed volume for each oxide, which the added thickness mostly repeats.", "note": "This is one small glass. Its step scatters from glass to glass by 0.6 to 1.2 V, depending on the layer, so only the mean of many is a prediction. A state's shares are as the DFT code divides it among the atoms, and another division would give other shares.", "zero_of_the_shifts": "The blank only adds HfO₂ to HfO₂, which should shift nothing, yet its vacuum step lies 0.26 ± 0.05 V from that of the stack with no layer, for an unknown cause. So the zero of these shifts is unsure by about that much, and those from the blank were mostly more negative than the measured ones.", "threshold_shift_of_all_cells_V": {"mean": 0.035, "standard_error": 0.078, "cells": 127, "mean_from_the_stack_with_no_layer": 0.296}, "r2SCAN": {"vacuum_step_hafnia_less_silica_eV": 0.092, "slab_gap_eV": 3.608, "highest_filled_state_shares": {"Si": 0.02, "O": 0.94, "Hf": 0.02, "Lu": 0.02, "Ta": 0.01}, "lowest_empty_state_shares": {"Si": 0.01, "O": 0.35, "Hf": 0.05, "Lu": 0.01, "Ta": 0.59}, "threshold_shift_V": -0.488, "largest_force_left_eV_per_angstrom": 0.102, "dopants": {"Lu": {"effective_coordination_number": 5.6, "oxygen_bond_angstrom": 2.234, "share_of_its_oxygens_on_Si": 0.27, "share_of_its_oxygens_on_Hf": 0.36}, "Ta": {"effective_coordination_number": 4.89, "oxygen_bond_angstrom": 1.934, "share_of_its_oxygens_on_Si": 0.3, "share_of_its_oxygens_on_Hf": 0.52}}, "Si_O_Si_bridges": 42, "oxygens_on_one_Si": 12, "O_O_bonds": 0}, "structure_from_the_learned_potentials": {"cell_angstrom": [10.5, 10.5, 31.0], "elements": "Si O O Si Si Si Si O O Si Si O Si O O O O O O Si O O Si O O O O Si O Si O Si O O O O O O Si O O O Si O Si O Si Si O Si O Si Si O O Si O O O O O O O Si O Si O O O O O O O O O O Hf O O O O O O Hf Hf O Hf Hf Hf Hf O Hf O O Hf Hf Hf O O O O O O Hf Hf O O O O O O O Hf O O Hf O O O O O Hf O Hf O O O O O O O Hf O Hf O Hf Hf O O O Hf O Hf Hf O O O O O Lu Ta O Ta O Ta O Ta O O Lu O O Ta O O O O Ta O O", "tags": "11100111110010101000110110011010100010101011100001110010100110110111010111121121121111111211121121112122112111212211122121112212122112112111221111111111111111111111111111", "positions_angstrom": [[2.498, 9.519, 12.902], [4.933, 4.798, 10.728], [5.114, 7.221, 11.643], [3.596, 3.694, 6.813], [5.059, 10.08, 8.632], [7.964, 2.778, 14.793], [0.462, 5.763, 15.171], [1.013, 1.297, 11.262], [8.997, 1.761, 11.681], [0.855, 6.953, 12.26], [6.963, 6.134, 8.4], [6.933, 4.547, 8.69], [10.049, 0.623, 11.292], [4.485, 0.013, 5.422], [8.591, 3.448, 16.096], [4.47, 0.942, 7.936], [2.458, 2.379, 13.147], [0.477, 1.61, 8.079], [4.698, 9.013, 7.485], [1.615, 8.083, 7.271], [4.787, 4.843, 13.252], [10.157, 5.758, 9.529], [4.222, 6.594, 6.765], [10.334, 4.021, 11.563], [7.821, 3.858, 10.912], [10.227, 4.294, 7.422], [6.672, 10.283, 8.799], [6.059, 8.159, 10.675], [3.182, 0.116, 11.888], [5.058, 1.201, 6.419], [6.297, 2.683, 14.977], [3.952, 9.093, 6.021], [9.861, 10.464, 9.843], [4.401, 7.62, 5.485], [2.312, 8.982, 6.062], [0.42, 6.954, 7.199], [1.532, 5.905, 11.199], [8.428, 6.353, 7.697], [4.45, 3.448, 9.907], [5.656, 6.439, 7.508], [9.784, 7.318, 11.912], [4.059, 3.789, 8.36], [2.53, 1.611, 11.709], [3.341, 2.556, 10.69], [7.183, 3.241, 9.569], [4.502, 2.638, 5.968], [7.608, 0.792, 7.9], [0.862, 3.185, 7.897], [8.03, 2.126, 8.772], [8.792, 8.584, 12.255], [1.65, 8.362, 12.177], [0.641, 4.806, 10.392], [9.959, 5.845, 7.938], [2.048, 3.235, 6.796], [9.718, 9.906, 12.294], [10.395, 0.1, 8.333], [6.785, 7.119, 9.657], [1.39, 3.783, 9.323], [3.802, 5.15, 6.164], [4.95, 9.22, 10.048], [2.341, 7.246, 18.996], [8.996, 0.065, 7.471], [0.966, 6.217, 13.7], [5.451, 5.672, 12.018], [0.916, 9.347, 8.072], [8.917, 3.339, 11.97], [5.775, 2.517, 9.899], [7.394, 8.76, 11.432], [6.688, 1.162, 6.584], [3.578, 8.777, 13.828], [2.917, 7.122, 7.68], [6.988, 5.966, 12.701], [3.789, 10.436, 21.333], [8.417, 3.673, 13.464], [9.065, 10.003, 20.665], [6.751, 0.332, 25.578], [10.156, 3.234, 17.285], [9.339, 2.301, 20.829], [8.681, 6.108, 23.938], [2.931, 4.81, 18.043], [6.352, 8.464, 21.765], [9.945, 4.068, 23.196], [0.265, 4.718, 18.387], [2.699, 8.82, 20.244], [8.297, 1.148, 19.733], [0.389, 6.413, 20.657], [0.535, 0.216, 17.631], [5.315, 6.77, 20.807], [0.166, 2.456, 22.203], [5.279, 5.908, 24.447], [9.119, 7.722, 21.9], [5.602, 2.332, 22.558], [6.106, 6.177, 22.596], [3.592, 9.5, 24.406], [5.784, 10.101, 20.834], [10.303, 6.0, 22.598], [7.618, 7.686, 23.232], [6.16, 4.754, 19.97], [6.999, 7.128, 19.558], [2.321, 10.365, 18.881], [6.664, 4.91, 25.421], [4.944, 6.327, 18.272], [0.384, 7.609, 23.702], [5.511, 9.951, 24.387], [6.14, 8.392, 18.008], [3.936, 2.538, 21.42], [7.425, 2.775, 23.488], [3.706, 5.206, 20.577], [4.183, 2.382, 18.725], [3.475, 7.716, 21.894], [2.003, 2.571, 23.322], [0.865, 8.825, 20.991], [2.756, 0.643, 23.15], [6.077, 7.979, 24.558], [6.483, 1.591, 20.674], [9.712, 8.041, 20.006], [1.126, 6.84, 16.282], [6.397, 0.364, 22.77], [4.637, 4.195, 23.424], [4.366, 8.371, 16.82], [3.525, 6.64, 24.95], [2.946, 4.135, 22.391], [1.094, 2.064, 18.544], [9.747, 7.756, 16.842], [8.56, 9.366, 23.849], [9.904, 0.9, 23.293], [6.85, 9.99, 19.097], [8.916, 2.495, 25.527], [5.484, 3.884, 17.128], [1.852, 5.734, 22.915], [4.472, 1.386, 23.974], [1.631, 5.282, 19.623], [8.57, 1.326, 14.601], [8.193, 1.024, 24.408], [4.755, 8.577, 19.688], [10.202, 9.47, 22.623], [8.318, 4.151, 24.623], [1.532, 3.604, 20.845], [9.292, 1.116, 17.934], [1.445, 0.964, 21.444], [2.475, 7.767, 23.705], [1.47, 9.698, 23.454], [2.526, 1.684, 19.884], [3.201, 6.758, 17.181], [1.668, 10.477, 13.943], [6.654, 5.263, 15.356], [8.366, 8.374, 13.821], [3.67, 0.38, 15.658], [6.094, 10.264, 14.034], [5.136, 1.691, 16.719], [8.042, 5.241, 19.447], [3.688, 2.877, 15.474], [4.672, 4.33, 18.744], [3.83, 5.692, 15.619], [7.452, 6.636, 14.415], [7.726, 8.016, 16.661], [4.965, 4.346, 15.078], [6.119, 10.194, 16.596], [0.625, 4.27, 15.665], [7.995, 10.032, 15.264], [0.929, 1.612, 16.072], [5.962, 7.694, 14.704], [4.939, 9.324, 15.029], [10.031, 9.584, 16.092], [8.376, 3.581, 18.675], [8.714, 5.228, 21.085], [9.359, 6.32, 15.255], [2.338, 1.53, 14.862], [9.162, 6.672, 18.534], [0.059, 8.872, 18.39]]}, "structure_after_r2SCAN": {"cell_angstrom": [10.5, 10.5, 31.0], "elements": "Si O O Si Si Si Si O O Si Si O Si O O O O O O Si O O Si O O O O Si O Si O Si O O O O O O Si O O O Si O Si O Si Si O Si O Si Si O O Si O O O O O O O Si O Si O O O O O O O O O O Hf O O O O O O Hf Hf O Hf Hf Hf Hf O Hf O O Hf Hf Hf O O O O O O Hf Hf O O O O O O O Hf O O Hf O O O O O Hf O Hf O O O O O O O Hf O Hf O Hf Hf O O O Hf O Hf Hf O O O O O Lu Ta O Ta O Ta O Ta O O Lu O O Ta O O O O Ta O O", "tags": "11100111110010101000110110011010100010101011100001110010100110110111010111121121121111111211121121112122112111212211122121112212122112112111221111111111111111111111111111", "positions_angstrom": [[2.515, 9.48, 12.903], [4.917, 4.772, 10.749], [5.117, 7.192, 11.645], [3.596, 3.694, 6.813], [5.059, 10.08, 8.632], [7.971, 2.719, 14.817], [0.472, 5.713, 15.191], [0.999, 1.282, 11.278], [8.98, 1.72, 11.68], [0.858, 6.915, 12.285], [6.963, 6.134, 8.4], [6.933, 4.547, 8.69], [10.043, 0.592, 11.299], [4.485, 0.013, 5.422], [8.608, 3.384, 16.118], [4.47, 0.942, 7.936], [2.478, 2.328, 13.165], [0.477, 1.61, 8.079], [4.698, 9.013, 7.485], [1.615, 8.083, 7.271], [4.801, 4.814, 13.28], [10.149, 5.748, 9.53], [4.222, 6.594, 6.765], [10.304, 3.99, 11.55], [7.792, 3.821, 10.928], [10.227, 4.294, 7.422], [6.672, 10.283, 8.799], [6.057, 8.142, 10.686], [3.164, 0.077, 11.868], [5.058, 1.201, 6.419], [6.309, 2.617, 15.011], [3.952, 9.093, 6.021], [9.871, 10.447, 9.841], [4.401, 7.62, 5.485], [2.312, 8.982, 6.062], [0.42, 6.954, 7.199], [1.519, 5.869, 11.211], [8.428, 6.353, 7.697], [4.432, 3.433, 9.915], [5.656, 6.439, 7.508], [9.786, 7.278, 11.944], [4.059, 3.789, 8.36], [2.522, 1.58, 11.72], [3.327, 2.522, 10.685], [7.169, 3.235, 9.568], [4.502, 2.638, 5.968], [7.608, 0.792, 7.9], [0.862, 3.185, 7.897], [8.03, 2.126, 8.772], [8.79, 8.546, 12.277], [1.665, 8.316, 12.191], [0.621, 4.786, 10.398], [9.959, 5.845, 7.938], [2.048, 3.235, 6.796], [9.721, 9.865, 12.29], [10.395, 0.1, 8.333], [6.783, 7.116, 9.654], [1.39, 3.783, 9.323], [3.802, 5.15, 6.164], [4.956, 9.212, 10.045], [2.325, 7.206, 19.011], [8.996, 0.065, 7.471], [0.985, 6.173, 13.721], [5.451, 5.644, 12.041], [0.916, 9.347, 8.072], [8.895, 3.297, 11.977], [5.761, 2.508, 9.88], [7.398, 8.731, 11.444], [6.688, 1.162, 6.584], [3.632, 8.754, 13.796], [2.917, 7.122, 7.68], [6.995, 5.933, 12.703], [3.763, 10.371, 21.368], [8.411, 3.619, 13.479], [9.029, 9.954, 20.698], [6.728, 0.282, 25.615], [10.168, 3.18, 17.314], [9.338, 2.235, 20.851], [8.658, 6.059, 23.975], [2.92, 4.766, 18.094], [6.319, 8.411, 21.804], [9.922, 4.019, 23.234], [0.26, 4.672, 18.412], [2.677, 8.766, 20.279], [8.275, 1.109, 19.758], [0.378, 6.374, 20.695], [0.526, 0.157, 17.658], [5.287, 6.72, 20.86], [0.138, 2.406, 22.249], [5.256, 5.859, 24.485], [9.09, 7.674, 21.938], [5.576, 2.294, 22.601], [6.083, 6.117, 22.631], [3.568, 9.45, 24.443], [5.765, 10.053, 20.882], [10.278, 5.954, 22.64], [7.594, 7.637, 23.269], [6.143, 4.71, 20.008], [6.976, 7.081, 19.585], [2.3, 10.314, 18.926], [6.64, 4.86, 25.459], [4.935, 6.266, 18.295], [0.36, 7.56, 23.739], [5.488, 9.901, 24.425], [6.136, 8.341, 18.058], [3.908, 2.476, 21.464], [7.402, 2.725, 23.525], [3.692, 5.154, 20.617], [4.162, 2.333, 18.75], [3.46, 7.662, 21.928], [1.98, 2.522, 23.36], [0.844, 8.782, 21.025], [2.732, 0.594, 23.187], [6.054, 7.93, 24.595], [6.468, 1.545, 20.719], [9.687, 7.988, 20.046], [1.136, 6.777, 16.309], [6.373, 0.314, 22.808], [4.614, 4.146, 23.462], [4.377, 8.31, 16.834], [3.501, 6.59, 24.987], [2.919, 4.083, 22.437], [1.068, 2.011, 18.576], [9.749, 7.688, 16.886], [8.536, 9.316, 23.886], [9.88, 0.85, 23.33], [6.816, 9.953, 19.13], [8.893, 2.446, 25.564], [5.466, 3.838, 17.155], [1.829, 5.685, 22.952], [4.448, 1.336, 24.011], [1.607, 5.241, 19.662], [8.589, 1.271, 14.611], [8.17, 0.975, 24.446], [4.739, 8.523, 19.719], [10.181, 9.421, 22.665], [8.294, 4.102, 24.66], [1.516, 3.556, 20.872], [9.278, 1.039, 17.961], [1.425, 0.922, 21.479], [2.451, 7.718, 23.743], [1.447, 9.649, 23.491], [2.503, 1.641, 19.924], [3.205, 6.704, 17.211], [1.688, 10.42, 13.954], [6.686, 5.186, 15.355], [8.365, 8.331, 13.838], [3.689, 0.323, 15.658], [6.147, 10.166, 14.055], [5.128, 1.64, 16.766], [8.023, 5.18, 19.47], [3.701, 2.819, 15.486], [4.661, 4.288, 18.78], [3.845, 5.627, 15.657], [7.468, 6.576, 14.428], [7.738, 7.975, 16.706], [4.982, 4.289, 15.107], [6.121, 10.154, 16.613], [0.633, 4.216, 15.683], [8.012, 9.986, 15.314], [0.941, 1.539, 16.098], [5.971, 7.615, 14.733], [4.962, 9.262, 15.047], [10.059, 9.503, 16.113], [8.369, 3.512, 18.706], [8.702, 5.175, 21.103], [9.373, 6.271, 15.271], [2.349, 1.477, 14.883], [9.148, 6.609, 18.575], [0.027, 8.824, 18.431]]}, "run_times": ["melt and quench of 2 cells with the learned potential PET-MAD, 64 runs (170 atoms): 3,289 to 6,056 s each on 4 vCPUs (AMD EPYC, Intel Xeon).", "r²SCAN relaxation, 127 runs (170 atoms): 133 to 1,243 s each on 16 vCPUs (AMD EPYC, Intel Xeon).", "HSE06 single point, 4 runs (170 atoms): 658 to 1,104 s each on 16 vCPUs (AMD EPYC, Intel Xeon)."]}